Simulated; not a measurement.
{"formula": "SnGe3O8", "space_group": "Immm", "property": "Seebeck coefficient against doping and temperature", "of": {"carriers": "electrons"}, "method": {"name": "Boltzmann equation at a constant relaxation time, on r²SCAN's bands with spin–orbit coupling", "program": "The DFT code and BoltzTraP2 26.3.1"}, "notes": ["BoltzTraP2 interpolated the bands from 122 k-points that symmetry leaves distinct, and misses further points near the edges by about 1 meV.", "Each mass is that of one parabolic band with as many electrons and the same conductivity or Seebeck coefficient.", "The values without an axis are for grains of all orientations side by side.", "While one sign of carrier conducts, the coefficient depends on how the relaxation time changes with energy, and not on its length. The second set of values has scattering in proportion to the density of states, which in doped crystals missed measurements by more, nearly always falling short, and sometimes had the wrong sign.", "The highest power factor is sought among the dopings of 10¹⁷ to 10²¹ per cm³ that give the coefficient the carriers' own sign, and leave the Fermi level within 0.5 eV of the gap.", "Doping only moves the Fermi level in the static crystal's bands, which is crude at 10²¹ per cm³. Phonon drag and polarons are left out, and whether the crystal can be so doped or so heated isn't calculated.", "The remaining notes are on the crystal's structure and ground state.", "The gap of an oxide of Zn, Cd, In or tetravalent Sn in r²SCAN is often half the real one."], "caution": "Some of these results are doubtful; see the notes after them.", "structure": {"cell": {"a": 5.914, "b": 6.322, "c": 6.424}, "sites": [["Sn", "2a", 0, 0, 0], ["Ge", "2b", 0, 0.5, 0.5], ["Ge", "4f", 0.2527, 0.5, 0], ["O", "4i", 0, 0, 0.3144], ["O", "4j", 0.5, 0, 0.3107], ["O", "8n", 0.2667, 0.1998, 0]], "relaxed_in": "r²SCAN", "starting_structure": "an ordered model of a disordered alloy, made by putting other elements into a structure from the Materials Project or the Crystallography Open Database and relaxing it with the learned potential PET-OMat"}, "values": {"net_doping_per_cm3": [1e+18, 1e+19, 1e+20, 1e+21], "seebeck_coefficient_microvolt_per_K": {"300 K": [-314, -136, -36, null], "600 K": [-404, -214, -71, null], "900 K": [-458, -265, -102, null]}, "seebeck_coefficient_with_scattering_by_density_of_states_microvolt_per_K": {"300 K": [-265, -99, -19, null], "600 K": [-354, -168, -40, null], "900 K": [-406, -214, -62, null]}, "seebeck_coefficient_by_axis_microvolt_per_K": {"a": {"300 K": [-315, -137, -36, null], "600 K": [-405, -214, -71, null], "900 K": [-459, -265, -102, null]}, "b": {"300 K": [-314, -136, -36, null], "600 K": [-404, -214, -71, null], "900 K": [-459, -265, -102, null]}, "c": {"300 K": [-314, -136, -36, null], "600 K": [-404, -214, -70, null], "900 K": [-458, -264, -102, null]}}, "conductivity_over_relaxation_time_1e18_per_ohm_m_s": {"300 K": [0.11, 1.1, 9.8, null], "600 K": [0.11, 1.1, 9.6, null], "900 K": [0.1, 1.0, 9.5, null]}, "conductivity_over_relaxation_time_by_axis_1e18_per_ohm_m_s": {"a": {"300 K": [0.13, 1.3, 11, null], "600 K": [0.12, 1.2, 11, null], "900 K": [0.12, 1.2, 11, null]}, "b": {"300 K": [0.11, 1.1, 9.5, null], "600 K": [0.1, 1.0, 9.4, null], "900 K": [0.1, 1.0, 9.2, null]}, "c": {"300 K": [0.099, 0.97, 8.6, null], "600 K": [0.095, 0.94, 8.4, null], "900 K": [0.091, 0.9, 8.3, null]}}, "fermi_level_above_the_conduction_band_bottom_eV": {"300 K": [-0.03, 0.06, 0.29, null], "600 K": [-0.11, 0.02, 0.28, null], "900 K": [-0.22, -0.03, 0.27, null]}, "conductivity_mass_in_electron_masses": {"300 K": [0.25, 0.26, 0.29, null], "600 K": [0.26, 0.26, 0.29, null], "900 K": [0.27, 0.27, 0.3, null]}, "seebeck_mass_in_electron_masses": {"300 K": [0.25, 0.25, 0.26, null], "600 K": [0.25, 0.25, 0.26, null], "900 K": [0.25, 0.26, 0.27, null]}, "highest_power_factor_over_relaxation_time_1e10_W_per_m_K2_s": {"300 K": 2.0, "600 K": 5.7, "900 K": 10}, "doping_at_that_power_factor_per_cm3": {"300 K": 1e+19, "600 K": 3e+19, "900 K": 6e+19}, "seebeck_coefficient_at_that_power_factor_microvolt_per_K": {"300 K": -132, "600 K": -132, "900 K": -136}, "gap_of_these_bands_eV": 2.1}, "ground_state": {"method": "r²SCAN", "program": "dft", "energy_above_hull_meV_per_atom": 42, "magnetic_order": "none"}, "notes_on_the_results": {"notes": ["The bands have a gap of 2.10 eV, against a gap of 2.10 eV without spin–orbit coupling.", "Within 0.3 eV of their bottom, the conduction bands have minima at Γ (one valley).", "A null Seebeck coefficient at one doping is where the Fermi level would lie over 0.5 eV beyond the gap, which wasn't calculated."], "on_the_method": {"known_error": "In our only tests with gaps over 1 eV in r²SCAN, on three oxides and TiCoSb, whose gaps reach 2.2 eV, it fell short of all 14 measured coefficients, typically by a third."}}, "run_times": {"this_property": ["r²SCAN+SOC single point with band energies, 3 runs (12 atoms, 72 k-points): from 8 s (bands at 64 k-points) to 9 s (bands at 31 k-points) on 16 vCPUs (AMD EPYC), summing to 25 s.", "BoltzTraP2, band interpolation and Boltzmann transport (12 atoms, 6 bands, 122 irreducible k-points): 9 s on 4 vCPUs (AMD EPYC).", "BoltzTraP2, band interpolation and search for valleys (12 atoms, 6 bands, 122 irreducible k-points): 4 s on 4 vCPUs (AMD EPYC).", "Together these used 7.5 vCPU-minutes."]}}